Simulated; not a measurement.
{"formula": "NaBa4Ga2B8O18Br3", "space_group": "P4_2nm", "property": "spin–orbit splittings at the band edges", "method": {"name": "r²SCAN with spin–orbit coupling", "program": "dft", "known_error": "In our tests on 11 semiconductors with no atom heavier than tellurium, r²SCAN's split-off energies were typically 5% under the measured ones (in Carrier and Wei, arXiv:cond-mat/0403409), while its gaps are usually too narrow, and its spin splittings have had only one test against measurement (Sakano et al., arXiv:1205.3005)."}, "notes": ["The bands, and so the gap, were made self-consistent with spin–orbit coupling, with no atom moved.", "The remaining notes are on the crystal's structure and ground state.", "The gap in r²SCAN is typically 20 to 30% too narrow, by our tests."], "structure": {"cell": {"a": 12.259, "c": 6.899}, "sites": [["Na", "2a", 0, 0, 0.0077], ["Ba", "8d", 0.02, 0.2738, 0.3461], ["Ga", "4c", 0.2059, 0.2059, 0.8419], ["B", "4c", 0.2706, 0.2706, 0.2166], ["B", "4c", 0.3207, 0.3207, 0.5428], ["B", "8d", 0.0325, 0.7688, 0.806], ["O", "4c", 0.1997, 0.1997, 0.1075], ["O", "4c", 0.2517, 0.2517, 0.4241], ["O", "4c", 0.3053, 0.3053, 0.7472], ["O", "8d", 0.0592, 0.803, 0.9912], ["O", "8d", 0.0716, 0.2407, 0.7422], ["O", "8d", 0.1132, 0.7467, 0.6729], ["Br", "2a", 0, 0, 0.4257], ["Br", "4b", 0, 0.5, 0.077]], "relaxed_in": "r²SCAN", "starting_structure": "a calculated one from the Materials Project"}, "values": {"r²SCAN_gap_without_the_coupling_eV": 4.13, "r²SCAN_gap_with_the_coupling_eV": 4.11, "valence_top_at": "Γ", "conduction_bottom_at": "Γ", "valence_spin_splitting_meV": 0, "valence_spin_splitting_coefficient_α_eV_Å": "under 0.05", "conduction_spin_splitting_meV": 0, "conduction_spin_splitting_coefficient_α_eV_Å": "under 0.05"}, "ground_state": {"method": "r²SCAN", "program": "dft", "energy_above_hull_meV_per_atom": 0, "magnetic_order": "none"}, "notes_on_the_results": {"notes": ["Without the coupling, neither edge is a threefold level that lies clear of the other bands, so no split-off energy is given.", "Spins at the valence edge: the band's two branches lie within 1 meV of each other. Near Γ they have no splitting that is linear in k, or one with a coefficient under 0.05 eV Å.", "Spins at the conduction edge: the band's two branches lie within 1 meV of each other. Near Γ they have no splitting that is linear in k, or one with a coefficient under 0.05 eV Å. The fit gives about 0.009, which is too small to be resolved here."]}, "run_times": {"this_property": ["r²SCAN+SOC single point with band energies (72 atoms, 8 k-points, with a search for the band edges over many further k-points): 9.1 min on 16 vCPUs (AMD EPYC)."]}}